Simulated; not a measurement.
{"formula": "Ni5(PO4)4", "space_group": "P-1", "property": "magnetic ground state among collinear orders", "method": {"name": "r²SCAN+U (U = 2.4 eV on Ni)", "program": "dft", "known_error": "On oxides and halides with a U in our tests, it told rightly whether a magnet has a net moment or is an antiferromagnet in 158 of 184, missed measured ordered moments by 0.3 μB on average, and gave an order to 10 of 11 that really have none. Its competing phases and elements may have used any of our builds. Put on one zero, their energies agreed within 0.13 meV per atom in nine of ten, but about one magnetic run in fifty ended in another state."}, "notes": ["The moments are spins alone, and a site's is that within a sphere whose radius is about 0.4 of its atom's shortest bond.", "A label such as Ni1 counts that element's sites, in the structure's order.", "In our tests on oxides of divalent Mn or Ni, the gap in r²SCAN with a U was mostly too narrow, by up to 1.8 eV."], "caution": "Some of these results are doubtful; see the notes after them.", "structure": {"cell": {"a": 4.949, "b": 7.874, "c": 8.023, "alpha": 110.94, "beta": 91.7, "gamma": 100.18}, "sites": [["Ni", "1a", 0, 0, 0], ["Ni", "2i", 0.1018, 0.2401, 0.7641], ["Ni", "2i", 0.3506, 0.5883, 0.3191], ["P", "2i", 0.1512, 0.2073, 0.4283], ["P", "2i", 0.3765, 0.7009, 0.9712], ["O", "2i", 0.0825, 0.0268, 0.2666], ["O", "2i", 0.088, 0.7552, 0.4477], ["O", "2i", 0.2177, 0.6704, 0.1267], ["O", "2i", 0.253, 0.8285, 0.9044], ["O", "2i", 0.2646, 0.37, 0.3798], ["O", "2i", 0.3107, 0.2192, 0.9625], ["O", "2i", 0.353, 0.1836, 0.5722], ["O", "2i", 0.3486, 0.5064, 0.8234]], "relaxed_in": "r²SCAN+U (U = 2.4 eV on Ni)", "starting_structure": "a calculated one from the Materials Project"}, "values": {"magnetic_order": "antiferromagnetic", "kind_of_order_is_decided_in_this_method": true, "net_moment_μB_per_formula_unit": 0.0, "site_moments_μB": {"Ni1": [1.72, -1.72], "Ni2": [1.33, -1.33], "Ni3": [1.69, -1.69], "O1": [0.05, -0.05], "O2": [0.07, -0.07], "O4": [0.04, -0.04], "O7": [0.14, -0.14]}, "list_of_orders": [{"order": "the ground state's order (spins opposed in none of the Ni2–Ni3 pairs at 2.98 Å, all at 3.01 Å, none of the Ni3–Ni3 pairs at 3.99 Å and all of the Ni2–Ni3 pairs at 4.32 Å)", "energy_meV_per_magnetic_atom": -2.8}, {"order": "spins opposed in none of the Ni2–Ni3 pairs at 2.98 Å, none at 3.01 Å, all of the Ni3–Ni3 pairs at 3.99 Å and all of the Ni2–Ni3 pairs at 4.32 Å", "energy_meV_per_magnetic_atom": -2.4}, {"order": "spins opposed in none of the Ni2–Ni3 pairs at 2.98 Å, none at 3.01 Å, none of the Ni3–Ni3 pairs at 3.99 Å and all of the Ni2–Ni3 pairs at 4.32 Å", "energy_meV_per_magnetic_atom": -2.2}, {"order": "parallel spins", "energy_meV_per_magnetic_atom": 0}, {"order": "spins opposed in all of the Ni2–Ni3 pairs at 2.98 Å, all at 3.01 Å, none of the Ni3–Ni3 pairs at 3.99 Å and all of the Ni2–Ni3 pairs at 4.32 Å", "energy_meV_per_magnetic_atom": 14.3}]}, "ground_state": {"method": "r²SCAN+U", "program": "dft", "energy_above_hull_meV_per_atom": 76}, "notes_on_the_results": {"notes": ["By their coarse meshes of k-points, the list's energies can be several meV off.", "Spins are parallel out to 2.98 Å, and opposed in all of the Ni2–Ni3 pairs at 3.01 Å and in none of the Ni1–Ni2 pairs at 3.11 Å. The spins form (110) layers 1.3 Å apart, three up and three down.", "This is the lowest state found from 40 collinear starts. The list's distances and energies, per Ni, are from rougher runs with fewer k-points, on the structure relaxed from parallel spins. With the two compared states relaxed and with the full k-points, this state lies 3.1 meV per Ni below parallel spins. The list leaves out further states, from −2.0 up.", "The electrons with a U may settle in several states, and this is the lowest that a search found in this cell."]}}